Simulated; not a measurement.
{"material": "amorphous Hf₀.₉P₀.₁O₂.₀₅ on SiGe₃", "family": "amorphous insulators on silicon, germanium and other cubic channels", "design": {"channel": "SiGe3", "host": "Hf", "guest": "P", "share": 0.1, "nitrogen": 0}, "what": "one periodic stack of amorphous Hf₀.₉P₀.₁O₂.₀₅ and SiGe₃(001), with two interfaces", "formula": "Hf36Ge64O98P4Si24", "method": "A stack is periodic, with two abrupt interfaces on SiGe₃(001), and has no native oxide, interlayer, hydrogen or fixed charge. The insulator has just enough extra anions to take the electrons of the faces' cut bonds. The channel is an unstrained, ordered cell of eight atoms, and not a random alloy. The insulator was melted and quenched between the faces by the learned potential PET-MAD, with every mass set to 25 u, under restraints that keep the channel whole, its back bonds free of anions, the anions apart and the film unpolarised. Then r²SCAN relaxed it for up to about eight steps at one k-point, with the channel's inner planes held, and lined up the two sides by the potentials at their atoms. The insulator's edges are medians over 6 cells of the glass alone, which PET-MAD quenched and r²SCAN relaxed. They are from PBE0 with 1/ε∞ of exact exchange, in one snapshot of PET-MAD's zero-point and 300 K vibrations. The channel's edges are HSE06's at r²SCAN's lattice, with the valence edge raised as spin–orbit coupling raises r²SCAN's. The code is our DFT code, but for the channel's lattice and spin–orbit shift and the glass's ε∞, which are VASP's.", "check_against_measurements": {"summary": "This method failed its check, against internal photoemission from one group on 12 channels and photoemission from seven groups on silicon. Between channels, a change in the insulator's conduction edge over the channel's valence edge was 0.68 eV off (root mean square), where 0.5 was allowed and predicting no change gives 0.70. A change of insulator was 0.69 eV off for electrons, against 0.64, and 0.87 for holes, against 0.92. Without silica, both were about twice as far off as predicting no change. Against internal photoemission, the conduction edges of insulators other than silica lay 0.5 eV too low on silicon, on average, and 0.5 eV too high on germanium. Barriers for holes were 0.7 eV too high on average, and Al₂O₃'s and HfO₂'s on silicon 0.9 to 2.3 eV too high. Nine of the alloy channels weren't compared, SiGe among them. The channel's gap, which the barrier for electrons subtracts, is unchecked, as are the density, the permittivity and the bonds.", "properties": {}}, "caveats": ["The potential feels no long-range field, and it sets where the ions near the interface end up, and so the interface's dipole. Melting eight pairs again in r²SCAN moved their mean barriers by up to 0.7 eV, and the standard errors leave that out.", "A stack has a gap if r²SCAN gives it over 0.3 eV at its one k-point. The others are averaged in, and the mean is unsound if they are the majority.", "By our own rule, a cell is partly crystallised if its cations' strongest Bragg peak is over half a perfect crystal's. Glassy ones have 0.15 to 0.4 of it, and some lie between.", "The hybrid's gaps of these glasses can miss those of real films by about 2 eV either way. Silica's is 9.9 eV against a measured 8.9 (Afanas'ev and Stesmans, 2000)."], "this_stack": {"electron_barrier_ev": 1.914, "hole_barrier_ev": 3.668, "r2scan_gap_at_one_k_point_ev": 1.057}, "mean_of_all_stacks": {"electron_barrier_ev": 2.547, "hole_barrier_ev": 3.034, "percent_with_a_gap": 100.0}, "partly_crystallised": false, "strongest_bragg_peak_of_the_cations": 0.179, "mean_atom_of_the_channel_faces": {"bonds_to_insulator_anions": 2.125, "bonds_to_insulator_cations": 0.062, "bonds_along_the_face": 0.0, "share_with_under_four_bonds": 0.0}, "largest_force_left_ev_angstrom": 0.18, "quench_ps": 13.8, "structure_from_learned_potential": {"lattice_angstrom": [[11.229, 0.0, 0.0], [0.0, 11.229, 0.0], [0.0, 0.0, 31.237]], "sites_fractional": [["Ge", 0.0217, 0.0058, 0.4509], ["Ge", 0.2235, 0.2223, 0.4473], ["Ge", 0.0221, 0.5196, 0.4486], ["Ge", 0.238, 0.7289, 0.4474], ["Ge", 0.5155, 0.0129, 0.4511], ["Ge", 0.7267, 0.2324, 0.448], ["Ge", 0.5146, 0.5106, 0.455], ["Ge", 0.7414, 0.7087, 0.4548], ["Ge", 0.3719, 0.1166, 0.4042], ["Ge", 0.3774, 0.6168, 0.4034], ["Ge", 0.8729, 0.1148, 0.4071], ["Ge", 0.8742, 0.6157, 0.4026], ["Si", 0.1246, 0.3725, 0.4044], ["Si", 0.13, 0.8733, 0.4039], ["Si", 0.6227, 0.3764, 0.403], ["Si", 0.6327, 0.8668, 0.4104], ["Si", 0.2488, 0.9952, 0.3595], ["Si", 0.2487, 0.4953, 0.3602], ["Si", 0.7476, 0.9927, 0.3624], ["Si", 0.7472, 0.4945, 0.3592], ["Ge", 0.9951, 0.2484, 0.3615], ["Ge", 0.9993, 0.7516, 0.3606], ["Ge", 0.4977, 0.25, 0.3605], ["Ge", 0.5029, 0.7517, 0.3621], ["Ge", 0.1264, 0.1236, 0.3145], ["Ge", 0.3736, 0.3764, 0.3145], ["Ge", 0.1264, 0.6236, 0.3145], ["Ge", 0.3736, 0.8764, 0.3145], ["Ge", 0.6264, 0.1236, 0.3145], ["Ge", 0.8736, 0.3764, 0.3145], ["Ge", 0.6264, 0.6236, 0.3145], ["Ge", 0.8736, 0.8764, 0.3145], ["Ge", 0.0014, 0.9986, 0.2686], ["Ge", 0.2486, 0.2514, 0.2686], ["Ge", 0.0014, 0.4986, 0.2686], ["Ge", 0.2486, 0.7514, 0.2686], ["Ge", 0.5014, 0.9986, 0.2686], ["Ge", 0.7486, 0.2514, 0.2686], ["Ge", 0.5014, 0.4986, 0.2686], ["Ge", 0.7486, 0.7514, 0.2686], ["Ge", 0.3736, 0.1236, 0.2237], ["Ge", 0.3736, 0.6236, 0.2237], ["Ge", 0.8736, 0.1236, 0.2237], ["Ge", 0.8736, 0.6236, 0.2237], ["Si", 0.1264, 0.3764, 0.2237], ["Si", 0.1264, 0.8764, 0.2237], ["Si", 0.6264, 0.3764, 0.2237], ["Si", 0.6264, 0.8764, 0.2237], ["Si", 0.2486, 0.9986, 0.1797], ["Si", 0.2486, 0.4986, 0.1797], ["Si", 0.7486, 0.9986, 0.1797], ["Si", 0.7486, 0.4986, 0.1797], ["Ge", 0.0014, 0.2514, 0.1797], ["Ge", 0.0014, 0.7514, 0.1797], ["Ge", 0.5014, 0.2514, 0.1797], ["Ge", 0.5014, 0.7514, 0.1797], ["Ge", 0.1264, 0.1236, 0.1348], ["Ge", 0.3736, 0.3764, 0.1348], ["Ge", 0.1264, 0.6236, 0.1348], ["Ge", 0.3736, 0.8764, 0.1348], ["Ge", 0.6264, 0.1236, 0.1348], ["Ge", 0.8736, 0.3764, 0.1348], ["Ge", 0.6264, 0.6236, 0.1348], ["Ge", 0.8736, 0.8764, 0.1348], ["Ge", 0.9997, 0.006, 0.088], ["Ge", 0.2431, 0.2535, 0.0865], ["Ge", 0.0037, 0.5007, 0.0855], ["Ge", 0.2493, 0.747, 0.089], ["Ge", 0.5069, 0.9963, 0.0888], ["Ge", 0.7443, 0.2536, 0.0899], ["Ge", 0.5049, 0.4996, 0.0891], ["Ge", 0.7513, 0.7454, 0.0871], ["Ge", 0.376, 0.1217, 0.0471], ["Ge", 0.3744, 0.6198, 0.043], ["Ge", 0.8632, 0.1284, 0.0423], ["Ge", 0.8701, 0.6162, 0.0386], ["Si", 0.1301, 0.3873, 0.036], ["Si", 0.1338, 0.882, 0.0476], ["Si", 0.647, 0.3965, 0.0459], ["Si", 0.6374, 0.8772, 0.0425], ["Si", 0.2757, 0.9787, 0.0038], ["Si", 0.2951, 0.4753, 0.9926], ["Si", 0.7761, 0.9765, 0.9957], ["Si", 0.7773, 0.5088, 0.9783], ["Ge", 0.9614, 0.2873, 0.9985], ["Ge", 0.9893, 0.7785, 0.0042], ["Ge", 0.4991, 0.2737, 0.0141], ["Ge", 0.4868, 0.7675, 0.0024], ["O", 0.0481, 0.9047, 0.9022], ["O", 0.3578, 0.6278, 0.8749], ["O", 0.1294, 0.4787, 0.721], ["O", 0.768, 0.9415, 0.8083], ["O", 0.4571, 0.1654, 0.6531], ["O", 0.4993, 0.6985, 0.5715], ["O", 0.3147, 0.0755, 0.81], ["Hf", 0.3432, 0.6744, 0.5446], ["O", 0.8064, 0.1678, 0.7488], ["O", 0.6664, 0.3781, 0.8049], ["O", 0.5363, 0.3765, 0.4931], ["Hf", 0.8472, 0.2564, 0.8995], ["Hf", 0.1752, 0.4181, 0.6069], ["O", 0.5951, 0.7557, 0.8736], ["O", 0.8387, 0.4072, 0.6841], ["O", 0.93, 0.0216, 0.6729], ["Hf", 0.8396, 0.1977, 0.684], ["O", 0.0007, 0.2497, 0.7164], ["O", 0.4562, 0.2079, 0.883], ["Hf", 0.5777, 0.1004, 0.9214], ["O", 0.945, 0.653, 0.673], ["Hf", 0.9512, 0.2434, 0.7798], ["Hf", 0.2344, 0.8724, 0.6923], ["O", 0.9257, 0.1866, 0.6253], ["O", 0.9197, 0.0872, 0.8841], ["O", 0.982, 0.0695, 0.7936], ["Hf", 0.703, 0.0173, 0.7512], ["O", 0.2849, 0.2843, 0.4937], ["Hf", 0.1844, 0.2989, 0.7261], ["P", 0.7036, 0.4347, 0.6773], ["O", 0.5894, 0.7881, 0.6598], ["O", 0.0239, 0.5065, 0.5909], ["O", 0.8917, 0.4175, 0.7666], ["O", 0.9551, 0.4872, 0.4983], ["O", 0.2285, 0.6515, 0.7918], ["O", 0.1967, 0.5496, 0.6455], ["Hf", 0.6351, 0.6818, 0.6095], ["P", 0.1214, 0.7888, 0.9135], ["Hf", 0.8761, 0.8677, 0.5439], ["P", 0.9814, 0.0593, 0.628], ["Hf", 0.4274, 0.8105, 0.8993], ["O", 0.1198, 0.12, 0.4692], ["O", 0.235, 0.7342, 0.5892], ["O", 0.4955, 0.4679, 0.8992], ["O", 0.6347, 0.6017, 0.4737], ["Hf", 0.4427, 0.9542, 0.7879], ["O", 0.5454, 0.9257, 0.7246], ["Hf", 0.1584, 0.0219, 0.7774], ["Hf", 0.6091, 0.742, 0.7247], ["O", 0.4486, 0.3065, 0.8098], ["Hf", 0.3153, 0.2281, 0.8454], ["O", 0.8536, 0.382, 0.967], ["O", 0.1081, 0.6976, 0.8787], ["O", 0.3837, 0.8383, 0.8363], ["O", 0.7732, 0.2944, 0.4971], ["O", 0.571, 0.0723, 0.7877], ["Hf", 0.8266, 0.4666, 0.8267], ["P", 0.3594, 0.5031, 0.8959], ["Hf", 0.9638, 0.5332, 0.722], ["O", 0.0987, 0.8924, 0.8171], ["O", 0.4948, 0.5355, 0.8166], ["O", 0.6354, 0.4124, 0.7185], ["O", 0.7171, 0.0222, 0.9516], ["O", 0.293, 0.4071, 0.8718], ["O", 0.3028, 0.7776, 0.4953], ["Hf", 0.0895, 0.685, 0.6174], ["O", 0.804, 0.6129, 0.9415], ["Hf", 0.4891, 0.3255, 0.623], ["O", 0.3006, 0.5227, 0.9413], ["O", 0.3799, 0.3613, 0.9917], ["O", 0.4226, 0.456, 0.6571], ["Hf", 0.6636, 0.3678, 0.539], ["O", 0.6808, 0.5613, 0.6611], ["Hf", 0.9485, 0.8188, 0.7042], ["O", 0.3434, 0.3909, 0.7377], ["O", 0.9862, 0.6943, 0.7516], ["Hf", 0.6478, 0.6022, 0.9115], ["Hf", 0.0644, 0.6959, 0.8148], ["Hf", 0.3946, 0.6746, 0.8059], ["O", 0.6686, 0.3345, 0.6455], ["O", 0.3492, 0.9682, 0.657], ["O", 0.7415, 0.9707, 0.53], ["O", 0.9937, 0.7287, 0.5657], ["O", 0.6896, 0.0862, 0.6845], ["O", 0.5142, 0.4346, 0.5734], ["Hf", 0.3782, 0.387, 0.5306], ["Hf", 0.5138, 0.4288, 0.7675], ["O", 0.5456, 0.791, 0.7858], ["O", 0.2956, 0.7157, 0.6944], ["O", 0.5537, 0.2067, 0.9676], ["O", 0.1271, 0.6273, 0.4668], ["O", 0.8914, 0.8938, 0.984], ["O", 0.5985, 0.2207, 0.5681], ["Hf", 0.0834, 0.0821, 0.9202], ["O", 0.9103, 0.3036, 0.8428], ["O", 0.7384, 0.4057, 0.8867], ["O", 0.1421, 0.2349, 0.7856], ["O", 0.1801, 0.161, 0.8798], ["O", 0.0838, 0.9181, 0.73], ["O", 0.1187, 0.0694, 0.6272], ["O", 0.2654, 0.5021, 0.5604], ["O", 0.3796, 0.8847, 0.9886], ["O", 0.7216, 0.659, 0.7655], ["O", 0.467, 0.605, 0.7374], ["Hf", 0.9329, 0.9514, 0.8394], ["O", 0.1927, 0.3041, 0.6593], ["O", 0.3971, 0.5434, 0.4974], ["O", 0.1952, 0.0415, 0.967], ["O", 0.6193, 0.1273, 0.4704], ["O", 0.2512, 0.8235, 0.9191], ["O", 0.3013, 0.9152, 0.7516], ["O", 0.9814, 0.5483, 0.8265], ["O", 0.3229, 0.2855, 0.5918], ["Hf", 0.5967, 0.0498, 0.5437], ["O", 0.7714, 0.754, 0.5852], ["Hf", 0.579, 0.3327, 0.8587], ["Hf", 0.5392, 0.992, 0.6599], ["Hf", 0.3165, 0.5412, 0.6979], ["O", 0.6364, 0.4977, 0.9675], ["O", 0.6876, 0.1893, 0.8806], ["O", 0.7494, 0.5058, 0.5665], ["Hf", 0.8994, 0.5817, 0.5466], ["O", 0.5187, 0.7165, 0.9482], ["O", 0.0843, 0.8271, 0.6569], ["O", 0.9878, 0.2199, 0.9456], ["O", 0.9399, 0.976, 0.5933], ["O", 0.4698, 0.9722, 0.9085], ["O", 0.0705, 0.7366, 0.9555], ["O", 0.7763, 0.8581, 0.7218], ["O", 0.5678, 0.9759, 0.5995], ["O", 0.9754, 0.933, 0.4969], ["O", 0.4733, 0.9837, 0.5046], ["Hf", 0.7161, 0.7555, 0.8207], ["O", 0.8288, 0.7194, 0.5031], ["Hf", 0.2753, 0.1415, 0.6489], ["O", 0.2343, 0.1273, 0.7114], ["O", 0.8954, 0.777, 0.8361], ["O", 0.737, 0.6025, 0.8529]]}, "structure_after_r2scan": {"lattice_angstrom": [[11.229, 0.0, 0.0], [0.0, 11.229, 0.0], [0.0, 0.0, 31.237]], "sites_fractional": [["Ge", 0.0226, 0.0157, 0.4482], ["Ge", 0.2234, 0.2301, 0.4464], ["Ge", 0.0189, 0.5275, 0.4482], ["Ge", 0.2344, 0.7357, 0.4466], ["Ge", 0.5153, 0.0184, 0.4506], ["Ge", 0.7254, 0.2397, 0.4493], ["Ge", 0.5148, 0.5176, 0.4518], ["Ge", 0.7377, 0.7173, 0.4523], ["Ge", 0.372, 0.122, 0.4045], ["Ge", 0.3737, 0.6216, 0.4035], ["Ge", 0.8705, 0.1225, 0.4075], ["Ge", 0.873, 0.6217, 0.402], ["Si", 0.1229, 0.3783, 0.4049], ["Si", 0.1297, 0.8794, 0.4035], ["Si", 0.6242, 0.3809, 0.4035], ["Si", 0.6309, 0.8736, 0.4097], ["Si", 0.251, 0.9981, 0.359], ["Si", 0.249, 0.4972, 0.3597], ["Si", 0.7492, 0.9966, 0.3617], ["Si", 0.7489, 0.4961, 0.3586], ["Ge", 0.9966, 0.2513, 0.3611], ["Ge", 0.0014, 0.7546, 0.3598], ["Ge", 0.5006, 0.2525, 0.3602], ["Ge", 0.5031, 0.7532, 0.3614], ["Ge", 0.1264, 0.1236, 0.3145], ["Ge", 0.3736, 0.3764, 0.3145], ["Ge", 0.1264, 0.6236, 0.3145], ["Ge", 0.3736, 0.8764, 0.3145], ["Ge", 0.6264, 0.1236, 0.3145], ["Ge", 0.8736, 0.3764, 0.3145], ["Ge", 0.6264, 0.6236, 0.3145], ["Ge", 0.8736, 0.8764, 0.3145], ["Ge", 0.0014, 0.9986, 0.2686], ["Ge", 0.2486, 0.2514, 0.2686], ["Ge", 0.0014, 0.4986, 0.2686], ["Ge", 0.2486, 0.7514, 0.2686], ["Ge", 0.5014, 0.9986, 0.2686], ["Ge", 0.7486, 0.2514, 0.2686], ["Ge", 0.5014, 0.4986, 0.2686], ["Ge", 0.7486, 0.7514, 0.2686], ["Ge", 0.3736, 0.1236, 0.2237], ["Ge", 0.3736, 0.6236, 0.2237], ["Ge", 0.8736, 0.1236, 0.2237], ["Ge", 0.8736, 0.6236, 0.2237], ["Si", 0.1264, 0.3764, 0.2237], ["Si", 0.1264, 0.8764, 0.2237], ["Si", 0.6264, 0.3764, 0.2237], ["Si", 0.6264, 0.8764, 0.2237], ["Si", 0.2486, 0.9986, 0.1797], ["Si", 0.2486, 0.4986, 0.1797], ["Si", 0.7486, 0.9986, 0.1797], ["Si", 0.7486, 0.4986, 0.1797], ["Ge", 0.0014, 0.2514, 0.1797], ["Ge", 0.0014, 0.7514, 0.1797], ["Ge", 0.5014, 0.2514, 0.1797], ["Ge", 0.5014, 0.7514, 0.1797], ["Ge", 0.1264, 0.1236, 0.1348], ["Ge", 0.3736, 0.3764, 0.1348], ["Ge", 0.1264, 0.6236, 0.1348], ["Ge", 0.3736, 0.8764, 0.1348], ["Ge", 0.6264, 0.1236, 0.1348], ["Ge", 0.8736, 0.3764, 0.1348], ["Ge", 0.6264, 0.6236, 0.1348], ["Ge", 0.8736, 0.8764, 0.1348], ["Ge", 0.9991, 0.0064, 0.0882], ["Ge", 0.2417, 0.2541, 0.0865], ["Ge", 0.0006, 0.5036, 0.0857], ["Ge", 0.2491, 0.7467, 0.0889], ["Ge", 0.5038, 0.9983, 0.0888], ["Ge", 0.7437, 0.2537, 0.0899], ["Ge", 0.5047, 0.4992, 0.0888], ["Ge", 0.75, 0.7467, 0.0869], ["Ge", 0.3726, 0.1221, 0.0459], ["Ge", 0.3745, 0.6202, 0.0417], ["Ge", 0.8623, 0.1282, 0.0417], ["Ge", 0.8677, 0.618, 0.0376], ["Si", 0.1257, 0.3899, 0.0353], ["Si", 0.132, 0.8817, 0.0475], ["Si", 0.6446, 0.3932, 0.0447], ["Si", 0.6336, 0.8787, 0.0421], ["Si", 0.2712, 0.9778, 0.0034], ["Si", 0.2933, 0.4744, 0.9925], ["Si", 0.7732, 0.9776, 0.9956], ["Si", 0.7584, 0.5001, 0.9828], ["Ge", 0.9569, 0.2885, 0.9982], ["Ge", 0.9869, 0.7806, 0.0044], ["Ge", 0.4956, 0.2728, 0.0128], ["Ge", 0.4844, 0.7694, 0.0012], ["O", 0.0451, 0.9075, 0.9011], ["O", 0.3527, 0.6264, 0.874], ["O", 0.1177, 0.4922, 0.723], ["O", 0.7644, 0.9467, 0.8096], ["O", 0.4495, 0.1793, 0.6526], ["O", 0.5115, 0.7111, 0.5694], ["O", 0.3123, 0.0779, 0.808], ["Hf", 0.354, 0.6886, 0.5426], ["O", 0.8053, 0.1654, 0.7506], ["O", 0.6629, 0.3782, 0.8028], ["O", 0.5301, 0.3909, 0.493], ["Hf", 0.8424, 0.2661, 0.8996], ["Hf", 0.1697, 0.4327, 0.6073], ["O", 0.5882, 0.7459, 0.8699], ["O", 0.8191, 0.3883, 0.6821], ["O", 0.9152, 0.0109, 0.6703], ["Hf", 0.8389, 0.2014, 0.6864], ["O", 0.9971, 0.2459, 0.7176], ["O", 0.4522, 0.207, 0.8809], ["Hf", 0.5766, 0.1015, 0.9198], ["O", 0.9037, 0.6617, 0.6866], ["Hf", 0.9473, 0.2478, 0.781], ["Hf", 0.2285, 0.8815, 0.6895], ["O", 0.9256, 0.1861, 0.6274], ["O", 0.9154, 0.0964, 0.8837], ["O", 0.9815, 0.075, 0.7945], ["Hf", 0.6948, 0.0223, 0.7523], ["O", 0.2807, 0.2963, 0.4929], ["Hf", 0.1747, 0.3125, 0.7263], ["P", 0.6904, 0.4333, 0.6752], ["O", 0.6, 0.7884, 0.6585], ["O", 0.0218, 0.5227, 0.5885], ["O", 0.878, 0.4104, 0.7637], ["O", 0.9444, 0.5017, 0.4976], ["O", 0.2362, 0.6544, 0.7913], ["O", 0.1864, 0.5663, 0.6458], ["Hf", 0.6453, 0.68, 0.6072], ["P", 0.117, 0.7903, 0.9127], ["Hf", 0.8766, 0.8807, 0.5408], ["P", 0.9776, 0.0581, 0.6288], ["Hf", 0.4261, 0.8087, 0.8973], ["O", 0.1188, 0.1288, 0.4683], ["O", 0.248, 0.7594, 0.5873], ["O", 0.4859, 0.4645, 0.8987], ["O", 0.63, 0.6131, 0.4721], ["Hf", 0.4372, 0.9534, 0.7852], ["O", 0.5406, 0.9298, 0.7227], ["Hf", 0.156, 0.0314, 0.7745], ["Hf", 0.6222, 0.7449, 0.7214], ["O", 0.4412, 0.3087, 0.8085], ["Hf", 0.3095, 0.2282, 0.8441], ["O", 0.8421, 0.3772, 0.9673], ["O", 0.0989, 0.6977, 0.8781], ["O", 0.3864, 0.8382, 0.8336], ["O", 0.7648, 0.3045, 0.4991], ["O", 0.5633, 0.0741, 0.7885], ["Hf", 0.8123, 0.4719, 0.8221], ["P", 0.3518, 0.5027, 0.8954], ["Hf", 0.9561, 0.5614, 0.7365], ["O", 0.1002, 0.899, 0.8151], ["O", 0.5004, 0.5304, 0.8176], ["O", 0.6154, 0.3999, 0.7143], ["O", 0.7149, 0.0244, 0.9514], ["O", 0.2836, 0.4071, 0.8715], ["O", 0.3026, 0.7872, 0.494], ["Hf", 0.1028, 0.6994, 0.609], ["O", 0.7933, 0.6071, 0.9459], ["Hf", 0.4712, 0.342, 0.6223], ["O", 0.2945, 0.5234, 0.941], ["O", 0.3761, 0.3595, 0.9898], ["O", 0.4019, 0.4675, 0.6574], ["Hf", 0.6536, 0.3806, 0.5397], ["O", 0.6752, 0.5668, 0.6658], ["Hf", 0.942, 0.8296, 0.7029], ["O", 0.3334, 0.4002, 0.7381], ["O", 0.0123, 0.7333, 0.7513], ["Hf", 0.6484, 0.5959, 0.9109], ["Hf", 0.0749, 0.712, 0.8132], ["Hf", 0.4054, 0.6722, 0.8045], ["O", 0.6489, 0.3578, 0.6369], ["O", 0.3444, 0.9809, 0.6565], ["O", 0.7418, 0.9872, 0.5322], ["O", 0.999, 0.7414, 0.5594], ["O", 0.6817, 0.0982, 0.6861], ["O", 0.5027, 0.4498, 0.5729], ["Hf", 0.3698, 0.4041, 0.5292], ["Hf", 0.5044, 0.4292, 0.7652], ["O", 0.5537, 0.7914, 0.7828], ["O", 0.3005, 0.7289, 0.6938], ["O", 0.5496, 0.2071, 0.9656], ["O", 0.1237, 0.6349, 0.4667], ["O", 0.888, 0.8946, 0.9835], ["O", 0.5813, 0.2331, 0.5653], ["Hf", 0.0785, 0.0854, 0.9202], ["O", 0.9068, 0.3212, 0.8434], ["O", 0.7248, 0.4148, 0.8848], ["O", 0.1374, 0.2445, 0.7861], ["O", 0.1769, 0.1588, 0.8791], ["O", 0.0823, 0.9442, 0.7245], ["O", 0.1148, 0.0642, 0.6335], ["O", 0.2624, 0.5229, 0.5619], ["O", 0.3739, 0.8836, 0.9874], ["O", 0.7343, 0.6504, 0.7666], ["O", 0.4605, 0.6044, 0.7398], ["Hf", 0.931, 0.9581, 0.839], ["O", 0.1801, 0.3153, 0.6592], ["O", 0.3914, 0.5577, 0.4967], ["O", 0.1911, 0.04, 0.966], ["O", 0.6164, 0.1348, 0.4705], ["O", 0.248, 0.8223, 0.9163], ["O", 0.2954, 0.9225, 0.7486], ["O", 0.9691, 0.5678, 0.8053], ["O", 0.3092, 0.3007, 0.591], ["Hf", 0.5923, 0.0612, 0.5432], ["O", 0.7827, 0.7571, 0.5848], ["Hf", 0.5703, 0.3351, 0.857], ["Hf", 0.5326, 0.0079, 0.6598], ["Hf", 0.3008, 0.5553, 0.7], ["O", 0.6217, 0.4917, 0.965], ["O", 0.6858, 0.1959, 0.8802], ["O", 0.7385, 0.5245, 0.5677], ["Hf", 0.8923, 0.5982, 0.5458], ["O", 0.5174, 0.719, 0.9469], ["O", 0.0773, 0.8145, 0.6566], ["O", 0.9871, 0.227, 0.9447], ["O", 0.947, 0.983, 0.5905], ["O", 0.474, 0.9685, 0.9072], ["O", 0.0679, 0.7402, 0.955], ["O", 0.7683, 0.8624, 0.7255], ["O", 0.5647, 0.9918, 0.6], ["O", 0.9732, 0.9439, 0.4943], ["O", 0.4746, 0.9859, 0.5042], ["Hf", 0.7194, 0.7579, 0.82], ["O", 0.8208, 0.7338, 0.5015], ["Hf", 0.2682, 0.1536, 0.6499], ["O", 0.2387, 0.1456, 0.7124], ["O", 0.8992, 0.7846, 0.8348], ["O", 0.7554, 0.6126, 0.855]]}, "definitions": "The barrier for holes is the channel's valence edge less the insulator's, and that for electrons is the insulator's conduction edge less the channel's. By our own rule, the glass's valence edge passes over one filled level for every 20 anions, which in oxides usually puts it 0.2 to 0.7 eV under the highest, and with nitrogen can put it further. Its conduction edge passes over up to as many empty levels that are spread over fewer than ten atoms.", "run_times": ["r²SCAN and HSE06 on the channel's crystal in our DFT code (8 atoms): 227 s on 16 vCPUs (AMD EPYC).", "melt, quench and vibrations of the glass with PET-MAD, 6 runs (110 atoms): 2,249 to 2,726 s each on 4 vCPUs (AMD EPYC).", "r²SCAN relaxation of the glass in our DFT code, 6 runs (110 atoms): 255 to 842 s each on 16 vCPUs (AMD EPYC).", "levels of the glass in our DFT code, once with HSE06 and twice with dielectric-dependent PBE0, 6 runs (110 atoms): 584 to 987 s each on 16 vCPUs (AMD EPYC, Intel Xeon).", "melt and quench of the insulator on the channel with PET-MAD, 10 runs (226 atoms): 733 to 3,907 s each on 16 vCPUs (AMD EPYC, Intel Xeon).", "r²SCAN relaxation of the stack in our DFT code, 10 runs (226 atoms): 285 to 1,036 s each on 16 vCPUs (AMD EPYC, Intel Xeon)."]}